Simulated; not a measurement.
{"formula": "Rb2Sb2Se3S", "space_group": "P1", "property": "doping limits", "method": {"name": "r²SCAN+rVV10 supercells of the charged native defects, at one k-point, corrected for their size, and set against HSE06's band edges", "program": "VASP 6.6.1, with our DFT code for the band edges and the permittivity, and pydefect 0.10.1 for the correction", "known_error": "Where two crystals' limits differed by 0.75 eV or more, the one with the lower value had reached the higher measured carrier density in 26 of 26 p-type pairs, mostly against three oxides, and 36 of 47 n-type ones, and in wide gaps the limits can be too hopeful by 0.7 eV or more."}, "notes": ["The limits are from vacancies of Rb, Sb, Se and S; interstitial Rb, Sb, Se and S; the antisites S on Rb, S on Sb, Se on Rb, Se on Sb, Rb on S, Rb on Se, Sb on Rb, Rb on Sb, Sb on S and Sb on Se. Net charges are in brackets, with any spin. With its electrons paired, each is taken at its usual charges, or, if it has none, at growing charges of both signs, up to one that is too great for it, and beyond 4 only as far as its ions' full charges lead. Unpaired electrons are tried where one of those states has a level for them. A listed state needn't be the defect's stable one anywhere in the gap, and at a high charge may include carriers that the host traps beside it. The supercell has 48 atoms, and its images lie 12.6 Å apart. There, at one mean-value k-point, away from Γ, VASP relaxed 116 defect structures with PBEsol, and then, with r²SCAN+rVV10, each defect's best at each charge that it held. A relaxation stops, often at its first step in the second functional, once it is predicted to gain under 4 meV more in the first or 8 meV in the second, and that gain is counted. One that runs out of steps may have up to 50 meV left. The size correction (after Kumagai and Oba) uses a static permittivity of 5 to 32 by axis.", "A limit is the Fermi level at which the first of these native defects costs nothing, and says nothing of whether a dopant dissolves or is shallow.", "The remaining notes are on the crystal's structure and ground state.", "The gap in r²SCAN+rVV10 is typically 20 to 30% too narrow, by our tests."], "caution": "Some of these results are doubtful; see the notes after them.", "structure": {"cell": {"a": 6.63, "b": 6.794, "c": 7.117, "alpha": 113.72, "beta": 106.92, "gamma": 93.58}, "sites": [["Rb", "1a", 0, 0, 0], ["Rb", "1a", 0.3137, 0.7146, 0.4805], ["Sb", "1a", 0.5668, 0.44, 0.9929], ["Sb", "1a", 0.7319, 0.2567, 0.4662], ["Se", "1a", 0.3674, 0.2346, 0.5242], ["Se", "1a", 0.8017, 0.6285, 0.4579], ["Se", "1a", 0.9313, 0.4637, 0.9297], ["S", "1a", 0.5105, 0.0928, 0.0101]], "relaxed_in": "r²SCAN+rVV10", "starting_structure": "a calculated one from the Open Quantum Materials Database"}, "values": {"host_band_gap_eV": 2.14, "p_type_limit_above_valence_band_eV": null, "n_type_limit_below_conduction_band_eV": null, "growth_for_these_limits": "the best for each doping"}, "ground_state": {"method": "r²SCAN+rVV10", "program": "our DFT code", "energy_above_hull_meV_per_atom": 21, "magnetic_order": "none"}, "notes_on_the_results": {"notes": ["Aligned by the mean electrostatic potential, HSE06's valence-band top lies 0.22 eV below r²SCAN+rVV10's, and its conduction-band bottom 0.28 eV above r²SCAN+rVV10's, whose gap is 1.64 eV with the supercell's settings. These values leave out spin–orbit coupling, which narrows the ground state's gap by 0.05 eV. The chemical potentials are bounded by the crystal's competing phases, calculated in our DFT code with r²SCAN+rVV10 at 0 K. Any lower form of its own formula is ignored. These energies put the crystal 21 meV per atom above its competing phases of other formulas, which is within the functional's error, so it is taken as level with them, which narrows the chemical potentials' range or fixes them.", "p-type limit: not settled, since the whole cell rearranged around the S vacancy (2+), interstitial Sb (5+), interstitial Sb (3+), Se on Rb (3+) and Sb on Rb (4+), which might pin first. The structures that did settle put it at 0.33 eV or more, counted from the valence-band top into the gap. With the Fermi level at that value, Sb on Rb (2+) costs nothing. This is with chemical potentials, counted from the elements at 0 K, of −2.42 eV for Rb, −0.71 eV for Sb, −0.07 eV for Se and −0.18 eV for S, in equilibrium with solid RbSbS₂ from the Materials Project, solid RbSbSe₂ from the Materials Project, solid Rb₃SbS₄ from the Materials Project and solid RbSb₂Se₄ from the Materials Project.", "In that growth, with the Fermi level at the valence-band top, the formation energies, in the order in which the donors would pin it, are −0.65 eV for Sb on Rb (2+), 0.15 eV for the Se vacancy (2+), 0.19 eV for Se on Sb (+), 0.29 eV for Se on Rb (+), 0.89 eV for Rb on Se (3+), 1.08 eV for Rb on S (2+, spin 1/2), 0.58 eV for interstitial Rb (+), 1.22 eV for Rb on Se (2+, spin 1/2), 0.64 eV for S on Rb (+), 0.71 eV for S on Sb (+), 0.74 eV for the Se vacancy (+, spin 1/2), 1.65 eV for Rb on S (+) and 1.87 eV for Rb on Se (+). For Rb on S (3+), a lower form of Rb on Se (3+) and Sb on Rb (+) there is only a rough estimate from PBEsol, by which each would pin the Fermi level later. Sb on Rb (2+) has 1 S at 2.51 Å and 5 Se at 2.81 to 3.66 Å, where Rb had 5 Se at 3.35 to 3.61 Å and 1 S at 3.38 Å, and one S atom has moved 0.8 Å towards the defect's site.", "n-type limit: not settled, since the whole cell rearranged around interstitial S (2−), which might pin first. The structures that did settle put it at 0.59 eV or more, counted from the conduction-band bottom into the gap. With the Fermi level at that value, interstitial Se (2−) costs nothing. This is with chemical potentials, counted from the elements at 0 K, of −1.99 eV for Rb, 0.00 eV for Sb, −0.65 eV for Se and −0.75 eV for S, in equilibrium with elemental Sb, solid RbSbS₂ from the Materials Project, solid RbSbSe₂ from the Materials Project and solid Rb₃SbSe₃ from the Materials Project.", "In that growth, with the Fermi level at the conduction-band bottom, the formation energies, in the order in which the acceptors would pin it, are −1.17 eV for interstitial Se (2−), −1.10 eV for the Sb vacancy (3−), −0.72 eV for Rb on Sb (2−), −0.53 eV for Se on Rb (3−), −0.18 eV for the Rb vacancy (−), 0.29 eV for Se on Rb (2−, spin 1/2), 0.38 eV for the S vacancy (2−), 0.50 eV for the Se vacancy (2−), 0.26 eV for Sb on Se (−), 0.94 eV for S on Rb (3−), 0.40 eV for interstitial Se (−, spin 1/2), 0.40 eV for Sb on S (−), 0.51 eV for Rb on Sb (−, spin 1/2), 0.79 eV for Se on Rb (−) and 1.00 eV for S on Rb (−). For a lower form of the Se vacancy (2−), a lower form of S on Rb (3−), Rb on S (−), Rb on Se (−) and Rb on Se (3−) there is only a rough estimate from PBEsol, by which each would pin the Fermi level later. Interstitial Se (2−) has 2 Sb at 2.51 to 3.38 Å and 3 Rb at 3.44 to 3.55 Å, and one S atom has moved 1.5 Å away from it.", "S on Rb (3+) and S on Rb (2+) are left out, since each doesn't hold that charge here, and takes electrons from the valence band or from distant atoms. The S vacancy (−), the Se vacancy (−), S on Rb (2−) and Rb on S (3−) are left out, since each doesn't hold that charge here, and gives electrons to the conduction band or to distant atoms. Whether a defect holds a charge was tested only in PBEsol or r²SCAN, so a state that is left out might be held with the Fermi level between r²SCAN's band edge and HSE06's. A hole or an electron in a wide orbital that is made of a band's own states is taken to move with that band's edge from r²SCAN to HSE06. The formation energies above include that change, which is 0.22 eV for interstitial Se (−, spin 1/2)."]}, "run_times": {"this_property": ["Our DFT code, r²SCAN single point (8 atoms, 36 k-points): 9 s on 4 vCPUs (Intel Xeon).", "Our DFT code, r²SCAN single point (8 atoms, 150 k-points): 10 s on 16 vCPUs (Intel Xeon).", "Our DFT code, r²SCAN single point with band energies (8 atoms, 36 k-points, bands at 155 k-points): 17 s on 16 vCPUs (Intel Xeon).", "Our DFT code, r²SCAN single point with band energies, 4 runs (8 atoms): from 15 s (36 k-points, bands at 15 k-points) to 26 s (36 k-points, bands at 80 k-points) on 4 vCPUs (Intel Xeon), summing to 81 s.", "Our DFT code, HSE06 single point with band energies (8 atoms, 48 k-points, bands at 3 k-points): 3.4 min on 16 vCPUs (Intel Xeon).", "Our DFT code, r²SCAN DFPT Γ-point phonons, permittivity and Born charges with their ground state (8 atoms, 4×4×4 k-mesh, further k-points of its own for the field's response): 54 s on 16 vCPUs (AMD EPYC).", "pydefect, finite-size charge corrections, 146 runs: 1 to 3 s each on 4 vCPUs (AMD EPYC), summing to 3.9 min.", "Its runs, timed or not, include those on the perfect crystal, and any on an element, but not those behind its hull of competing phases."]}}